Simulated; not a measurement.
{"formula": "Sc4BiP3", "space_group": "P6_3/mmc", "property": "optical response and colour of a metal", "method": {"name": "r²SCAN", "program": "dft", "known_error": "In our tests on 21 metals, its reflectance near 633 nm missed the measured one by 4 percentage points in the median, but by 19 to 28 in copper, TiN and AuAl₂, and in an earlier test by 38 in VN."}, "notes": ["The spectrum is that of independent particles, without local fields or spin–orbit coupling. The free electrons' damping isn't calculated, but taken as 0.1 eV. The transitions between bands are smeared by 0.1 eV, and their lifetimes, which would smooth peaks and dips, are left out.", "A reflectance is a flat surface's at normal incidence, and the colour is that of its mirror reflection in daylight. They and ε are means over polarisations. The film is free-standing and has that mean ε, and the sunlight is AM1.5G. The sphere is far smaller than the wavelength, and a value for a range is a mean over photon energy.", "The lowest plasmon is taken as the first energy at which ε₁ rises through zero with an ε₂ under 2, or under 5 if that zero is sharp. The strongest peak of energy loss can lie far higher. Over 8 eV ε₁ often grazes zero, so the plasmon can be many eV wide, and another zero could have counted. Its energy hasn't been tested against measurement."], "structure": {"cell": {"a": 3.81, "c": 26.196}, "sites": [["Sc", "4e", 0, 0, 0.1696], ["Sc", "4f", "1/3", "2/3", 0.0567], ["Bi", "2c", "1/3", "2/3", 0.25], ["P", "2a", 0, 0, 0], ["P", "4f", "1/3", "2/3", 0.6167]], "relaxed_in": "r²SCAN", "starting_structure": "a guess, made by putting other elements into another crystal's structure, and relaxing or resizing it with learned potentials"}, "values": {"unscreened_plasma_energy_of_free_electrons_eV": 2.92, "least_unscreened_plasma_energy_over_polarisations_eV": 1.0, "polarisation_of_plasmon_and_onset": "across c", "lowest_plasmon_eV": 17.0, "interband_onset_eV": null, "reflectance_percent": {"450 nm": 41, "550 nm": 43, "633 nm": 43, "650 nm": 44}, "permittivity_at_633_nm": {"ε1": 6.9, "ε2": 15}, "interband_ε2": {"0.5 eV": 16, "0.75 eV": 27, "1 eV": 22, "1.25 eV": 11, "1.5 eV": 7.4, "2 eV": 14, "3 eV": 13, "5 eV": 8.5}, "colour_CIELAB": {"L*": 71, "a*": 0, "b*": 2, "C*": 2}, "sunlight_absorbed_by_an_opaque_piece_percent": 54, "daylight_through_a_10_nm_film_percent": 31, "width_of_hyperbolic_range_eV": 0.2, "absorption_of_a_small_sphere_in_water_um2_per_um3": {"400 to 700 nm": 14, "700 to 1350 nm": 7.6}, "mean_interband_ε2_from_800_to_2500_nm": 17}, "ground_state": {"method": "r²SCAN", "program": "dft", "energy_above_hull_meV_per_atom": 0, "magnetic_order": "none"}, "notes_on_the_results": {"notes": ["The free electrons' plasma energy is 2.92 eV (3.5 across c and 1.0 along c). The plasmon is given for light polarised across c, where the crystal conducts best. That polarisation's ε₁ first rises through zero at 1.31 eV, but with an ε₂ of 7.3 that is too damped to count as a plasmon. The lowest zero that is sharp, or has little loss, is the plasmon at 17.00 eV.", "Up to 8 eV, the mean ε₂ of the transitions between bands has local peaks of 30 at 0.8 eV and 15 at 1.9 eV. For light polarised across c, the ε₂ of the transitions between bands is already over 1 at 0.3 eV, the lowest energy that is looked at, so no onset is given. A clear window, in which it stays under 1 just above the plasmon, is looked for only where the plasmon lies under 5 eV.", "Between 0.5 and 5 eV, a small sphere of it in water absorbs with its most prominent peak at 1.29 eV, where its cross-section for each volume is 13 μm² per μm³ and ε is −0.58 + 7.7i for the polarisation that absorbs most. By 5 eV that cross-section has risen further, to 52. The sphere's plasmon needs ε₁ near −3.5 and a small ε₂.", "From 0.3 eV, the lowest energy that is looked at, to 0.50 eV the crystal is hyperbolic: ε₁ is negative for one polarisation and positive for another, and in both larger in size than ε₂. The loss matters least at 0.44 eV, where ε is −47 + 40i across c and 26 + 5.8i along c. Its upper end is set by the negative ε₁, and just beyond it ε is −29 + 29i across c."]}, "run_times": {"this_property": ["r²SCAN single point with independent-particle optics (16 atoms, 288 k-points, 210 bands, k·p interpolation between the k-points): 4.0 min on 4 vCPUs (AMD EPYC)."]}}